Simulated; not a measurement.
{"formula": "HgCrMoF6", "space_group": "P-31c", "property": "magnetic ground state among collinear orders", "method": {"name": "r²SCAN+U (U = 1 eV on Cr and 2.7 eV on Mo)", "program": "dft", "known_error": "On oxides and halides with a U in our tests, it told rightly whether a magnet has a net moment or is an antiferromagnet in 158 of 184, missed measured ordered moments by 0.3 μB on average, and gave an order to 10 of 11 that really have none. Its competing phases and elements may have used any of our builds. Put on one zero, their energies agreed within 0.13 meV per atom in nine of ten, but about one magnetic run in fifty ended in another state."}, "notes": ["The moments are spins alone, and a site's is that within a sphere whose radius is about 0.4 of its atom's shortest bond. That holds only a third to three quarters of a 4d or 5d ion's spin.", "The values with spin–orbit coupling rest on a further run, with no atom moved and the spins started along c. All the others leave it out.", "The gap in r²SCAN+U may be too narrow, but a U on Mo or W can also open a gap in a crystal that is really a metal."], "caution": "Some of these results are doubtful; see the notes after them.", "structure": {"cell": {"a": 5.387, "c": 15.636}, "sites": [["Hg", "2b", 0, 0, 0], ["Cr", "2c", "1/3", "2/3", 0.25], ["Mo", "2d", "2/3", "1/3", 0.25], ["F", "12i", 0.0212, 0.3735, 0.185]], "relaxed_in": "r²SCAN+U (U = 1 eV on Cr and 2.7 eV on Mo)", "starting_structure": "a calculated one from the Alexandria database"}, "values": {"magnetic_order": "ferromagnetic", "kind_of_order_is_decided_in_this_method": false, "net_moment_μB_per_formula_unit": 6.0, "magnetisation_T": 0.36, "site_moments_μB": {"Cr": 2.43, "Mo": 1.77, "F": 0.04}, "with_spin_orbit": {"sizes_of_spin_moments_μB": {"Cr": 2.43, "Mo": 1.77}, "net_spin_moment_μB_per_formula_unit": 6.0}, "without_it_on_the_same_k_points": {"sizes_of_spin_moments_μB": {"Cr": 2.43, "Mo": 1.77}, "net_spin_moment_μB_per_formula_unit": 6.0}, "list_of_orders": [{"order": "spins opposed in none of the Cr–Mo pairs at 3.11 Å, none at 6.22 Å and all at 7.82 Å", "energy_meV_per_magnetic_atom": 0.0}, {"order": "parallel spins", "energy_meV_per_magnetic_atom": 0}, {"order": "spins opposed in none of the Cr–Mo pairs at 3.11 Å, none at 6.22 Å and half at 7.82 Å", "energy_meV_per_magnetic_atom": 0.0}, {"order": "spins opposed in 1/3 of the Cr–Mo pairs at 3.11 Å, 2/3 at 6.22 Å and none at 7.82 Å", "energy_meV_per_magnetic_atom": 5.9}, {"order": "spins opposed in all of the Cr–Mo pairs at 3.11 Å, all at 6.22 Å and none at 7.82 Å", "energy_meV_per_magnetic_atom": 17.2}, {"order": "Cr opposed to Mo (spins opposed in all of the Cr–Mo pairs at 3.11 Å, all at 6.22 Å and all at 7.82 Å)", "energy_meV_per_magnetic_atom": 17.2}]}, "ground_state": {"method": "r²SCAN+U", "program": "dft", "energy_above_hull_meV_per_atom": 147}, "notes_on_the_results": {"notes": ["By their coarse meshes of k-points, the list's energies can be several meV off.", "The magnetic order is undecided, since the lowest states are too close to rank with confidence. One of them has opposed spins and no net moment, and the values are for another.", "This is the lowest state found from 21 collinear starts. The list's distances and energies, per Cr or Mo atom, are from rougher runs with fewer k-points, on the structure relaxed from parallel spins. With the full k-points, and relaxed only where that promised a gain, the best other state lies within 0.1 meV per Cr or Mo atom of it. The list leaves out further states, from +5.9 up."]}}